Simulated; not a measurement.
{"material": "amorphous Zn₅₁Al₂₈In₂₁ oxide", "family": "amorphous oxide semiconductors", "design": {"base": "Zn", "second": "In", "second_percent": 21, "third": "Al", "third_percent": 28, "fourth": null, "fourth_percent": 0}, "nominal_atomic_percent": {"Al": 12.47, "In": 9.35, "O": 55.46, "Zn": 22.72}, "method": "One cell of this glass, which learned potentials quenched from the melt and DFT then relaxed. One cell's values scatter about the glass's. Springs kept the hot anions from pairing. So fast a quench leaves more disorder than a real glass has, and the composition may really crystallise or unmix. VASP then calculated the cells in r²SCAN+rVV10 at one k-point, without spin. A cell counts as relaxed if no force is over 0.15 eV/Å. A learned potential proposes how the ions follow a strain or a field, and directions in which it slides are pinned. That can leave one cell's modulus a fifth too high. The moduli are Voigt's averages, an upper bound. Neighbours are counted within 1.32 times the cation's usual distance to its three nearest anions, and their means are over the cations. The mean bond length averages each kind of bond's median. The formation energy is from the elements' crystals and molecules, whose runs had their own cutoff and k-meshes, with no correction. The electrons' responses are plain r²SCAN's. ε∞ is from our DFT code, by perturbation theory on a 3×3×3 mesh, with the cells as VASP had relaxed them. The ions' part of κ is VASP's, with Born charges from a finite field at one k-point. The spectrum is VASP's, of independent electrons on a 3×3×3 mesh, with the empty bands raised by HSE06's shift. Tauc's line is fitted where α is 30,000 to 200,000 per cm, and no gap is given where it ends well below the cells' lowest transitions. The index is at 633 nm, from our DFT code's ε∞, with that spectrum's dispersion.", "check_against_measurements": {"summary": "Against measurements on dense films and bulk glasses of oxides and oxynitrides, this method's mean error, and its root-mean-square error in a change, were: density 1% low and 5% (45 cases); Young's modulus 18% low and 21% (29 cases); index 1% high and 3% (34 cases); dielectric constant κ 3% low and 37% (76 cases); Tauc gap 13% low and 23% (31 cases, and 1 with no value). Over amorphous materials of all sorts, they were 1% high and 2% for 50 bond lengths, and 1% high and 13% for 53 coordination numbers. No formation energy or thermal conductivity was compared. Those cases had ε∞ from VASP's finite field at one k-point, so the index and κ with our DFT code's ε∞ haven't been compared with measurements.", "properties": {"density": {"bar": "met", "least_change_taken_as_resolved": "12%"}, "Young's modulus": {"bar": "missed, with an error in a change of 21% (23% among films), against a bar of 11% and 64% for predicting no change", "least_change_taken_as_resolved": "26%"}, "refractive index": {"bar": "missed, with an error in a change of 4.1% among films, against a bar of 3.5% and 19% for predicting no change", "least_change_taken_as_resolved": "7%"}, "dielectric constant κ": {"bar": "missed, with an error in a change of 37% (45% among films), against a bar of 15% and 90% for predicting no change", "least_change_taken_as_resolved": "57%"}, "mean bond length": {"bar": "missed, with an error in a change of 2.7% among films, against a bar of 2% and 22% for predicting no change", "least_change_taken_as_resolved": "4%"}, "mean coordination number": {"bar": "missed, with an error in a change of 13% (15% among films), against a bar of 10% and 69% for predicting no change", "least_change_taken_as_resolved": "17%"}}}, "atoms_in_the_cell": {"Al": 12, "In": 10, "O": 56, "Zn": 23}, "density_g_per_cm3": 5.193, "youngs_modulus_gpa": 107.952, "mean_coordination": 4.489, "mean_bond_length_angstrom": 1.973, "formation_energy_ev_per_atom": -2.085, "static_dielectric_constant": 11.853, "refractive_index": 1.97, "bulk_modulus_gpa": 102.374, "shear_modulus_gpa": 40.759, "electronic_dielectric_constant": 3.732, "hse06_gap_between_levels_at_gamma_ev": 3.08, "failures": [], "structure_from_the_learned_potential": {"cubic_cell_side_angstrom": 10.775, "positions_angstrom": {"Al": [[6.82, 1.335, 10.603], [1.055, 8.435, 4.049], [9.639, 7.013, 10.737], [7.001, 3.679, 8.285], [3.961, 9.634, 4.476], [3.744, 1.992, 1.162], [1.133, 3.264, 7.48], [0.003, 0.176, 7.724], [0.323, 5.785, 5.544], [5.753, 4.976, 6.158], [5.118, 4.861, 0.183], [2.901, 4.276, 2.451]], "In": [[5.408, 1.652, 5.416], [7.987, 1.034, 7.371], [4.052, 9.501, 1.743], [7.325, 7.278, 8.004], [2.517, 10.7, 9.924], [0.21, 5.752, 2.439], [7.629, 9.262, 1.676], [4.272, 2.562, 8.734], [9.591, 0.334, 4.24], [0.784, 7.931, 8.231]], "O": [[0.586, 7.258, 10.254], [9.838, 5.865, 4.285], [7.829, 7.916, 6.097], [5.707, 8.335, 8.521], [1.548, 7.027, 5.063], [9.26, 2.631, 3.938], [3.087, 8.782, 10.762], [4.07, 8.083, 3.375], [10.25, 9.059, 4.507], [6.789, 5.121, 4.703], [0.513, 10.459, 0.019], [7.722, 2.574, 0.761], [4.202, 6.218, 10.433], [4.784, 9.01, 5.841], [5.063, 10.533, 3.356], [3.594, 0.706, 5.343], [3.028, 2.49, 2.767], [6.926, 0.265, 5.747], [5.775, 8.448, 1.075], [2.791, 3.73, 7.826], [2.801, 0.375, 1.36], [0.986, 7.731, 2.422], [5.594, 3.99, 9.508], [8.181, 0.283, 2.7], [10.513, 6.456, 7.096], [10.615, 2.557, 0.811], [6.808, 5.344, 7.508], [2.721, 7.226, 8.181], [7.146, 8.054, 3.444], [9.589, 0.986, 8.836], [3.926, 0.557, 8.488], [4.121, 5.337, 3.237], [6.396, 5.362, 1.361], [9.48, 5.651, 1.043], [6.28, 2.615, 3.786], [1.849, 5.049, 1.071], [7.628, 10.563, 10.717], [2.223, 9.741, 4.128], [2.772, 2.224, 10.376], [9.879, 9.242, 8.188], [9.659, 0.205, 6.297], [8.396, 4.052, 9.372], [1.536, 9.95, 8.019], [5.348, 3.29, 6.736], [6.682, 1.818, 8.875], [1.087, 1.545, 7.254], [9.343, 8.554, 0.722], [5.34, 1.187, 0.83], [0.534, 1.211, 3.399], [4.37, 6.055, 6.197], [0.306, 3.851, 8.945], [4.248, 3.748, 1.187], [1.441, 4.526, 3.56], [8.761, 6.735, 9.303], [0.565, 4.083, 6.033], [8.031, 3.047, 6.85]], "Zn": [[9.062, 2.232, 2.058], [0.354, 3.103, 4.27], [9.654, 2.621, 9.855], [0.692, 8.811, 0.927], [5.775, 4.31, 3.003], [4.915, 7.992, 10.163], [2.396, 6.647, 10.704], [1.35, 3.606, 10.629], [5.609, 7.048, 2.541], [2.718, 0.405, 6.986], [7.93, 3.494, 4.976], [9.38, 10.114, 10.042], [9.687, 5.192, 8.382], [6.32, 1.084, 2.611], [3.172, 5.503, 7.656], [6.594, 9.159, 5.124], [2.404, 0.99, 3.797], [9.482, 8.86, 6.27], [0.842, 1.021, 1.443], [4.249, 8.008, 7.297], [3.395, 6.565, 4.527], [7.97, 4.534, 0.485], [8.112, 6.689, 4.476]]}}, "structure_relaxed_by_dft": {"cubic_cell_side_angstrom": 10.737, "positions_angstrom": {"Al": [[6.789, 1.312, 10.518], [1.036, 8.415, 4.049], [9.569, 6.97, 10.727], [6.986, 3.64, 8.212], [3.942, 9.633, 4.491], [3.727, 1.97, 1.145], [1.215, 3.33, 7.491], [0.045, 0.237, 7.709], [0.298, 5.777, 5.568], [5.708, 4.957, 6.119], [5.079, 4.815, 0.108], [2.91, 4.266, 2.444]], "In": [[5.435, 1.627, 5.357], [8.014, 1.028, 7.314], [3.984, 9.411, 1.78], [7.3, 7.249, 7.949], [2.49, 10.625, 9.901], [0.21, 5.71, 2.449], [7.546, 9.201, 1.655], [4.253, 2.498, 8.67], [9.513, 0.351, 4.219], [0.756, 7.904, 8.206]], "O": [[0.536, 7.228, 10.223], [9.796, 5.809, 4.285], [7.81, 7.9, 6.059], [5.659, 8.26, 8.478], [1.504, 7.02, 5.075], [9.218, 2.633, 3.902], [3.044, 8.662, 0.024], [4.02, 8.057, 3.449], [10.176, 9.033, 4.458], [6.738, 5.114, 4.655], [0.493, 10.422, 0.029], [7.677, 2.547, 0.735], [4.109, 6.061, 10.088], [4.823, 9.082, 5.852], [5.045, 10.494, 3.333], [3.601, 0.724, 5.329], [3.037, 2.474, 2.752], [7.007, 0.281, 5.636], [5.682, 8.345, 1.084], [2.852, 3.815, 7.887], [2.796, 0.342, 1.346], [0.992, 7.694, 2.428], [5.595, 3.912, 9.443], [8.153, 0.265, 2.647], [10.395, 6.464, 7.081], [10.602, 2.579, 0.819], [6.784, 5.31, 7.46], [2.681, 7.294, 8.117], [7.102, 8.004, 3.412], [9.579, 1.0, 8.817], [3.941, 0.48, 8.495], [4.129, 5.355, 3.216], [6.327, 5.362, 1.277], [9.429, 5.602, 1.067], [6.257, 2.608, 3.722], [1.871, 5.07, 1.077], [7.56, 10.483, 10.653], [2.197, 9.727, 4.157], [2.748, 2.187, 10.334], [9.822, 9.228, 8.154], [9.718, 0.255, 6.26], [8.372, 4.008, 9.311], [1.52, 9.932, 8.004], [5.347, 3.253, 6.68], [6.672, 1.773, 8.785], [1.169, 1.598, 7.306], [9.284, 8.51, 0.755], [5.312, 1.185, 0.782], [0.521, 1.207, 3.395], [4.347, 6.042, 6.252], [0.337, 3.897, 8.934], [4.215, 3.742, 1.156], [1.466, 4.493, 3.549], [8.647, 6.687, 9.326], [0.584, 4.086, 6.037], [8.036, 3.034, 6.795]], "Zn": [[9.031, 2.233, 2.024], [0.347, 3.099, 4.284], [9.663, 2.631, 9.817], [0.625, 8.781, 0.954], [5.776, 4.285, 2.926], [4.868, 7.929, 10.113], [2.365, 6.668, 10.716], [1.383, 3.617, 10.594], [5.531, 6.982, 2.609], [2.742, 0.375, 6.97], [7.909, 3.518, 4.934], [9.327, 10.062, 9.995], [9.636, 5.184, 8.365], [6.311, 1.08, 2.546], [3.467, 5.571, 8.077], [6.6, 9.135, 5.06], [2.381, 1.014, 3.819], [9.468, 8.843, 6.245], [0.855, 1.029, 1.45], [4.201, 8.012, 7.216], [3.351, 6.502, 4.598], [7.916, 4.518, 0.435], [8.089, 6.664, 4.46]]}}, "run_times": ["r²SCAN response to a field in our DFT code, 4 runs (101 atoms): 24 to 26 s each on one H100."]}